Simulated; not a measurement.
{"property": "XPS core-level shifts at a defect", "host": "rutile GeO₂", "formula": "GeO2", "space_group": "P4_2/mnm", "defect": "Hg on a site of Ge", "symbol": "Hg_Ge(+2)", "charge": 2, "method": "Every value is calculated by DFT, and not measured, in the plane-wave PAW program VASP 6.6.1. The cell has 144 sites, on a lattice from r²SCAN in our DFT code, with one mean-value k-point, a cutoff of 410 eV, a finer grid for the density than usual and the PAW files Ge_d_GW, Hg and O. The start is the lowest state of this charge in an earlier search of many sites, shapes and spins, in r²SCAN and HSE06. Its relaxation is in the meta-GGA r²SCAN, as a closed shell. That state's bonds, charges and core levels are used to choose at most three atoms, within 5.5 Å of the defect. On that structure, r²SCAN, the screened hybrid HSE06 and the GGA PBEsol give each one's binding energy as the difference of two total energies (ΔSCF), without and with a whole core hole. Its electron leaves the cell, the valence electrons relax, and the atoms and the other core electrons are held. The hole has no spin, and there is no spin–orbit coupling. Such an energy holds a constant of the PAW file, so only its shift is given, from a reference in the same supercell. Our own code aligns each cell with the perfect one by its far atoms' core levels, and takes out the potential of a charged defect's images, as Kumagai and Oba's point charges (Phys. Rev. B 89, 195205) in the crystal's calculated static permittivity. Bader charges are from critic2, with the smooth valence density summed in the whole density's basins, so they can differ from all-electron ones. The warm-ups start from neutral atoms' density, which in a charged cell draws a harmless warning from VASP's mixer (BRMIX).", "definitions": "A positive shift is to a higher binding energy. It's that between two peaks of one sample, with one Fermi level, in the limit of few defects. A defect that moves the Fermi level also moves all the peaks together, which isn't counted. A charged defect's own potential is counted, with no screening by free carriers or by a nearby defect of the other sign. The initial-state part is from the Kohn–Sham core level in the ground state, and the screening part is the rest, which is negative where the electrons screen the hole better than at the reference. The final state is the one that an SCF with a closed shell reached, and there are no satellites, widths or intensities. Few atoms lie beside a dilute defect, so a shift doesn't show that its peak could be seen. A small v is a vacancy.", "lab_check": "This method missed its lab check, whose mark was a mean miss of 25%. On 36 shifts of a host's atom with one or two known bonds changed, r²SCAN's mean miss was 0.63 eV, or 56% of the measured shifts' mean size (59% in HSE06 and 52% in PBEsol). Of the 34 that were measured at 0.3 eV or more, it gave 33 the right sign and 1 almost no shift, but it gave the smaller shift of Si–H in silicon the wrong sign. All are lines of O, C, Si, Ge or As, so no metal's line was checked, and none was measured at a lone defect in a bulk crystal. They are of the same bond at a surface, at an interface or in a film, where its strain, screening and charge differ. Our shift was too large in 13 of the 14 where our defect was charged (mostly O–H), and too small in 15 of the 22 where it was neutral. On 6 shifts between two forms of a guest, mostly in heavily doped or implanted samples, r²SCAN's mean miss was 2.55 eV (89%), with every sign right. Most of that miss is from two shifts in SiO₂ between forms of opposite charge, which it made about 2.5 times too large.", "known_error": "In our tests in r²SCAN, a cell about twice as large moved 35 shifts at 16 charged defects by a mean 0.02 eV (1.5% of their mean size) and at most 0.08, and 12 shifts at 6 neutral ones by a mean 0.04 eV (6%) and at most 0.15, at a deep defect in silicon. A cutoff of 600 eV with harder PAW files for the light elements moved 20 shifts by a mean 0.01 eV (0.7%). Like atoms' core levels in the perfect cells differ by up to 0.04 eV, and mostly by under 0.01, so a shift of under 0.1 eV means little. Searching 47 defects again, with three times the random moves, found a state that was over 0.1 eV lower at 5 of their 154 stable charges (3%), all in oxides.", "notes": ["Hg's PAW file holds its 5s and 5p shells frozen. It wasn't tested, but in our tests on gas molecules such files made W's and Pt's 4f shifts 31 and 4% larger than all-electron ΔSCF's in PySCF."], "lines": [{"line": "Hg 4f", "atom": "Hg1", "which": "the defect's own Hg", "neighbours_in_r²SCAN": "6 O at 2.00 to 2.03 Å", "Bader_charge_in_r²SCAN_e": 1.75, "against": "the line of Hg_Ge(-2) in the same crystal", "no_value": {"r²SCAN": "With the core hole, the electrons didn't pass our tests of convergence."}}, {"line": "O 1s", "atom": "O4", "which": "the O whose bonds the defect changes most, or one of several such, which is on or near a site of its own, 2.0 Å from the nearest part of the defect", "neighbours_in_r²SCAN": "2 Ge at 1.88 to 1.93 Å and 1 Hg at 2.03 Å", "Bader_charge_in_r²SCAN_e": -1.02, "against": "the line of O in the perfect crystal", "no_value": {"r²SCAN": "With the core hole, the electrons didn't pass our tests of convergence."}}, {"line": "Ge 2p", "atom": "Ge8", "which": "of the Ge at and around the defect, the one with the largest initial-state shift, which is on or near a site of its own, 3.0 Å from the nearest part of the defect", "neighbours_in_r²SCAN": "6 O at 1.84 to 1.92 Å", "Bader_charge_in_r²SCAN_e": 2.6, "against": "the line of Ge in the perfect crystal", "no_value": {"r²SCAN": "With the core hole, a level was partly filled."}}], "structure_in_r²SCAN": {"shape": "One Hg lies on a 6-fold site of Ge, with 6 O at 2.00 to 2.03 Å.", "largest_force_eV_per_Å": 0.03, "nearest_and_most_shifted_atoms": {"columns": "atom, x, y and z (Å from the defect's middle), Bader charge (e), and initial-state shift (eV; Ge 2p, Hg 4f and O 1s) from its own site in the perfect crystal, or for one of the defect's own atoms from its reference", "rows": ["Hg1 0.000 0.000 0.000 +1.75 +7.93", "O2 -1.417 -1.417 0.000 -1.05 +1.65", "O3 1.418 1.417 0.000 -1.05 +1.65", "O4 0.893 -0.893 1.590 -1.02 +1.61", "O5 -0.893 0.893 -1.590 -1.02 +1.61", "O6 -0.894 0.894 1.591 -1.03 +1.61", "O7 0.894 -0.894 -1.591 -1.03 +1.61", "Ge8 0.000 0.000 2.980 +2.60 +0.58", "Ge9 0.000 0.000 -2.980 +2.60 +0.57", "O10 -1.331 3.030 0.000 -1.29 +0.60", "O11 3.031 -1.331 0.000 -1.29 +0.60", "O12 -3.030 1.331 0.000 -1.29 +0.60", "O13 1.331 -3.030 0.000 -1.29 +0.60", "O14 1.353 1.353 2.893 -1.28 +0.48", "O15 -1.353 -1.353 2.893 -1.28 +0.48", "O16 1.353 1.353 -2.893 -1.28 +0.48", "O17 -3.058 -3.058 0.000 -1.25 +0.74", "O18 3.058 3.058 0.000 -1.25 +0.74"]}, "references": {"Hg_Ge(-2)": "One Hg lies on a 6-fold site of Ge, with 6 O at 2.14 to 2.19 Å."}, "primitive_cell_Å": ["0.0000 0.0000 2.8701", "4.4116 0.0000 0.0000", "0.0000 4.4116 0.0000"], "supercell_matrix": [[3, 0, 2], [-3, 2, 0], [-3, 0, 2]], "nearest_image_Å": 12.3}, "run_times": ["r²SCAN relaxation in VASP, with core levels and a triplet's single point, 2 runs (144 atoms): 627 to 1,343 s each on 16 vCPUs (AMD EPYC).", "r²SCAN relaxation of the perfect cell in VASP, with core levels (144 atoms): 446 s on 16 vCPUs (AMD EPYC).", "r²SCAN single point in VASP, and its Bader charges in critic2, 3 runs (144 atoms): 471 to 581 s each on 16 vCPUs (AMD EPYC).", "r²SCAN single points without a core hole and with each, in VASP, from a semilocal warm-up, 4 runs (144 atoms): 334 to 8,154 s each on 16 vCPUs (AMD EPYC, Intel Xeon)."]}